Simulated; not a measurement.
{"series": "Monolayers with V on the site of a cation beside a vacancy on the site of an anion", "what_changes": "the host", "about": "These values are gathered from the members' own records, and the series may have further members that aren't given here. A pair of members is compared in the methods that have both. The methods disagree on it if two put it in opposite orders, each by more than any stated margin, and it's otherwise too close to tell if one is within that margin. Signs are counted likewise. A percentage is null where the mean size is within the margin. Agreement between methods doesn't show that they're right.", "quantities": [{"quantity": "the neutral defect's formation energy, with every element from its own phase, in eV", "methods_and_checks": ["Plane-wave DFT, of single defects or pairs in free-standing monolayers, in cells of 72 to 252 sites at Γ, with no spin–orbit coupling. Each charge's lowest shape and spin was searched for, and charged cells are corrected to a lone defect. HSE06, r²SCAN+rVV10 and rev-vdW-DF2 are relaxed on their own lattices. The screened hybrid, whose exact exchange follows the sheet's screening, is a single point on HSE06's structure. X_Y is X on a site of Y, v a vacancy, ad an adatom and i an interstitial. The levels missed their lab check, by about 15% of the gap against 12 that were measured on substrates, and ordered those no better than chance. HSE06's type of doping was right in 24 of 26 cases. No formation energy was checked against a measurement."], "members": [{"member": "V_Mo–v_S in MoS₂", "note": "Its reservoir is a metal that HSE06 suits poorly.", "HSE06": 2.76, "r²SCAN+rVV10": 2.86, "rev-vdW-DF2": 2.9}, {"member": "V_W–v_S in WS₂", "note": "Its reservoir is a metal that HSE06 suits poorly.", "HSE06": 2.89, "r²SCAN+rVV10": 2.93, "rev-vdW-DF2": 2.96}, {"member": "V_W–v_Se in WSe₂", "note": "Its reservoir is a metal that HSE06 suits poorly. In rev-vdW-DF2 a carrier spreads over the cell, unlike in HSE06.", "HSE06": 2.61, "r²SCAN+rVV10": 2.58, "rev-vdW-DF2": 2.48}, {"member": "V_Mo–v_Se in MoSe₂", "note": "Its reservoir is a metal that HSE06 suits poorly.", "HSE06": 2.7, "r²SCAN+rVV10": 2.79, "rev-vdW-DF2": 2.74}, {"member": "V_Mo–v_Te in MoTe₂", "note": "Its reservoir is a metal that HSE06 suits poorly. At the charge 0, r²SCAN+rVV10 has another shape or spin than HSE06, and rev-vdW-DF2 starts from that.", "HSE06": 2.22, "r²SCAN+rVV10": 2.47, "rev-vdW-DF2": 2.48}, {"member": "V_B–v_N in h-BN", "note": "Its reservoir is a metal that HSE06 suits poorly. The defect bends or strains the whole cell, so its energies depend on the cell's size, and a substrate would change them.", "HSE06": 7.98, "r²SCAN+rVV10": 8.71, "rev-vdW-DF2": 8.94}, {"member": "V_In–v_Se in InSe", "note": "Its reservoir is a metal that HSE06 suits poorly. At the charge 0, r²SCAN+rVV10 has another shape or spin than HSE06, and rev-vdW-DF2 starts from that. At the charge 0 the same atoms were 0.3 eV lower as another defect, in HSE06, which isn't counted.", "HSE06": 3.08, "r²SCAN+rVV10": 3.71, "rev-vdW-DF2": 3.72}, {"member": "V_Hf–v_S in HfS₂", "note": "Its reservoir is a metal that HSE06 suits poorly.", "HSE06": 4.02, "r²SCAN+rVV10": 4.88, "rev-vdW-DF2": 4.87}, {"member": "V_Zr–v_S in ZrS₂", "note": "Its reservoir is a metal that HSE06 suits poorly.", "HSE06": 3.83, "r²SCAN+rVV10": 4.66, "rev-vdW-DF2": 4.65}, {"member": "V_Hf–v_Se in HfSe₂", "note": "Its reservoir is a metal that HSE06 suits poorly. The defect overlaps its images, so this value depends on the cell's size. In r²SCAN+rVV10 it moves by +0.17 eV from Γ to the zone's boundary.", "HSE06": 3.56, "r²SCAN+rVV10": 4.36, "rev-vdW-DF2": 4.27}, {"member": "V_Zr–v_Se in ZrSe₂", "note": "Its reservoir is a metal that HSE06 suits poorly. The defect overlaps its images, so this value depends on the cell's size. In r²SCAN+rVV10 it moves by +0.18 eV from Γ to the zone's boundary.", "HSE06": 3.46, "r²SCAN+rVV10": 4.26, "rev-vdW-DF2": 4.14}, {"member": "V_Pt–v_Se in PtSe₂", "note": "Its reservoir is a metal that HSE06 suits poorly. The defect overlaps its images, so this value depends on the cell's size. In r²SCAN+rVV10 it moves by +0.18 eV from Γ to the zone's boundary.", "HSE06": 0.81, "r²SCAN+rVV10": 0.96, "rev-vdW-DF2": 1.11}, {"member": "V_Pd–v_Se in PdSe₂", "note": "Its reservoir is a metal that HSE06 suits poorly. At the charge 0 the same atoms were 0.1 eV lower as another defect, in r²SCAN+rVV10, which isn't counted.", "HSE06": 1.39, "r²SCAN+rVV10": 1.66, "rev-vdW-DF2": 2.24}], "agreement": {"margin": 0.1, "all methods": {"on_each_member's_sign": {"agree": 13, "disagree": 0}, "on_each_pair's_order": {"agree": 73, "disagree": 0, "too_close_to_tell": 5}}, "r²SCAN+rVV10 against HSE06": {"on_each_member's_sign": {"agree": 13, "disagree": 0}, "on_each_pair's_order": {"agree": 74, "disagree": 0, "too_close_to_tell": 4}, "mean_difference": 0.425, "mean_absolute_difference_as_percent_of_the_mean_size": 13.5, "mean_absolute_difference_in_changes_between_members_as_percent_of_their_mean_size": 23.4}, "rev-vdW-DF2 against HSE06": {"on_each_member's_sign": {"agree": 13, "disagree": 0}, "on_each_pair's_order": {"agree": 73, "disagree": 0, "too_close_to_tell": 5}, "mean_difference": 0.476, "mean_absolute_difference_as_percent_of_the_mean_size": 15.6, "mean_absolute_difference_in_changes_between_members_as_percent_of_their_mean_size": 25.3}}}, {"quantity": "the (+1/0) level, in eV above the middle of each method's own gap", "methods_and_checks": ["Plane-wave DFT, of single defects or pairs in free-standing monolayers, in cells of 72 to 252 sites at Γ, with no spin–orbit coupling. Each charge's lowest shape and spin was searched for, and charged cells are corrected to a lone defect. HSE06, r²SCAN+rVV10 and rev-vdW-DF2 are relaxed on their own lattices. The screened hybrid, whose exact exchange follows the sheet's screening, is a single point on HSE06's structure. X_Y is X on a site of Y, v a vacancy, ad an adatom and i an interstitial. The levels missed their lab check, by about 15% of the gap against 12 that were measured on substrates, and ordered those no better than chance. HSE06's type of doping was right in 24 of 26 cases. No formation energy was checked against a measurement."], "members": [{"member": "V_Mo–v_S in MoS₂", "note": "HSE06's gap is 2.22 eV.", "HSE06": -1.17, "screened hybrid": -1.16, "r²SCAN+rVV10": -1.08, "rev-vdW-DF2": -1.1}, {"member": "V_W–v_S in WS₂", "note": "HSE06's gap is 2.36 eV.", "HSE06": -1.36, "screened hybrid": -1.34, "r²SCAN+rVV10": -1.25}, {"member": "V_W–v_Se in WSe₂", "note": "HSE06's gap is 2.08 eV.", "HSE06": -1.18, "screened hybrid": -1.15, "r²SCAN+rVV10": -1.1}, {"member": "V_Mo–v_Se in MoSe₂", "note": "HSE06's gap is 1.98 eV.", "HSE06": -1.05, "screened hybrid": -1.05}, {"member": "V_Mo–v_Te in MoTe₂", "note": "HSE06's gap is 1.57 eV. At the charge 0, r²SCAN+rVV10 has another shape or spin than HSE06, and rev-vdW-DF2 starts from that.", "HSE06": -0.76, "screened hybrid": -0.74, "r²SCAN+rVV10": -0.69}, {"member": "V_B–v_N in h-BN", "note": "HSE06's gap is 5.67 eV.", "HSE06": -1.55, "screened hybrid": -1.46, "r²SCAN+rVV10": -1.77, "rev-vdW-DF2": -1.45}, {"member": "V_In–v_Se in InSe", "note": "HSE06's gap is 2.27 eV. At the charge 0, r²SCAN+rVV10 has another shape or spin than HSE06, and rev-vdW-DF2 starts from that. At the charge 0 the same atoms were 0.3 eV lower as another defect, in HSE06, which isn't counted.", "HSE06": -0.32, "screened hybrid": -0.41, "r²SCAN+rVV10": -0.85, "rev-vdW-DF2": -0.67}, {"member": "V_Hf–v_S in HfS₂", "note": "HSE06's gap is 2.18 eV.", "HSE06": 0.18, "screened hybrid": 0.11, "r²SCAN+rVV10": 0.11, "rev-vdW-DF2": 0.09}, {"member": "V_Zr–v_S in ZrS₂", "note": "HSE06's gap is 2.05 eV.", "HSE06": 0.29, "screened hybrid": 0.22, "r²SCAN+rVV10": 0.22, "rev-vdW-DF2": 0.18}, {"member": "V_Hf–v_Se in HfSe₂", "note": "HSE06's gap is 1.36 eV.", "HSE06": -0.15, "screened hybrid": -0.18, "r²SCAN+rVV10": -0.15, "rev-vdW-DF2": -0.11}, {"member": "V_Zr–v_Se in ZrSe₂", "note": "HSE06's gap is 1.21 eV.", "HSE06": -0.04, "screened hybrid": -0.07, "r²SCAN+rVV10": -0.03, "rev-vdW-DF2": -0.04}, {"member": "V_Pt–v_Se in PtSe₂", "note": "HSE06's gap is 1.98 eV.", "HSE06": -0.49, "screened hybrid": -0.24, "r²SCAN+rVV10": -0.41, "rev-vdW-DF2": -0.4}, {"member": "V_Pd–v_Se in PdSe₂", "note": "HSE06's gap is 2.21 eV. At the charge 0 the same atoms were 0.1 eV lower as another defect, in r²SCAN+rVV10, which isn't counted.", "HSE06": -0.95, "screened hybrid": -0.83, "r²SCAN+rVV10": -0.75, "rev-vdW-DF2": -0.6}]}, {"quantity": "the (0/-1) level, in eV above the middle of each method's own gap", "methods_and_checks": ["Plane-wave DFT, of single defects or pairs in free-standing monolayers, in cells of 72 to 252 sites at Γ, with no spin–orbit coupling. Each charge's lowest shape and spin was searched for, and charged cells are corrected to a lone defect. HSE06, r²SCAN+rVV10 and rev-vdW-DF2 are relaxed on their own lattices. The screened hybrid, whose exact exchange follows the sheet's screening, is a single point on HSE06's structure. X_Y is X on a site of Y, v a vacancy, ad an adatom and i an interstitial. The levels missed their lab check, by about 15% of the gap against 12 that were measured on substrates, and ordered those no better than chance. HSE06's type of doping was right in 24 of 26 cases. No formation energy was checked against a measurement."], "members": [{"member": "V_Mo–v_S in MoS₂", "note": "HSE06's gap is 2.22 eV.", "HSE06": -0.07, "screened hybrid": -0.1, "r²SCAN+rVV10": -0.08, "rev-vdW-DF2": -0.18}, {"member": "V_W–v_S in WS₂", "note": "HSE06's gap is 2.36 eV.", "HSE06": -0.34, "screened hybrid": -0.34, "r²SCAN+rVV10": -0.32, "rev-vdW-DF2": -0.41}, {"member": "V_W–v_Se in WSe₂", "note": "HSE06's gap is 2.08 eV. In rev-vdW-DF2 and r²SCAN+rVV10 with spin–orbit coupling a carrier spreads over the cell, unlike in HSE06.", "HSE06": -0.38, "screened hybrid": -0.41, "r²SCAN+rVV10": -0.36, "rev-vdW-DF2": -0.37}, {"member": "V_Mo–v_Se in MoSe₂", "note": "HSE06's gap is 1.98 eV.", "HSE06": -0.13, "screened hybrid": -0.18, "r²SCAN+rVV10": -0.14, "rev-vdW-DF2": -0.25}, {"member": "V_Mo–v_Te in MoTe₂", "note": "HSE06's gap is 1.57 eV. At the charge 0, r²SCAN+rVV10 has another shape or spin than HSE06, and rev-vdW-DF2 starts from that.", "HSE06": -0.02, "screened hybrid": 0.04, "r²SCAN+rVV10": 0.0}, {"member": "V_B–v_N in h-BN", "note": "HSE06's gap is 5.67 eV.", "HSE06": 1.76, "screened hybrid": 1.99, "r²SCAN+rVV10": 1.44, "rev-vdW-DF2": 1.43}, {"member": "V_In–v_Se in InSe", "note": "HSE06's gap is 2.27 eV. At the charge 0, r²SCAN+rVV10 has another shape or spin than HSE06, and rev-vdW-DF2 starts from that. At the charge 0 the same atoms were 0.3 eV lower as another defect, in HSE06, which isn't counted.", "HSE06": 0.11, "screened hybrid": 0.1, "r²SCAN+rVV10": 0.22, "rev-vdW-DF2": 0.48}, {"member": "V_Hf–v_S in HfS₂", "note": "No such level was found in or near the gap."}, {"member": "V_Zr–v_S in ZrS₂", "note": "No such level was found in or near the gap."}, {"member": "V_Hf–v_Se in HfSe₂", "note": "No such level was found in or near the gap."}, {"member": "V_Zr–v_Se in ZrSe₂", "note": "No such level was found in or near the gap."}, {"member": "V_Pt–v_Se in PtSe₂", "note": "HSE06's gap is 1.98 eV.", "HSE06": 0.2, "r²SCAN+rVV10": 0.53, "rev-vdW-DF2": 0.77}, {"member": "V_Pd–v_Se in PdSe₂", "note": "HSE06's gap is 2.21 eV. At the charge -1, r²SCAN+rVV10 has another shape or spin than HSE06, and rev-vdW-DF2 starts from that. At the charge 0 the same atoms were 0.1 eV lower as another defect, in r²SCAN+rVV10, which isn't counted.", "HSE06": 0.68, "screened hybrid": 0.68, "r²SCAN+rVV10": 0.5, "rev-vdW-DF2": 0.26}]}]}